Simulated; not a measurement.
{"formula": "SrCa2CrF8", "space_group": "Pmmm", "property": "band gap", "method": {"name": "HSE06, without phonons or spin–orbit coupling", "program": "dft", "known_error": "In our tests on 44 magnetic insulators of 3d metals, HSE06 missed the measured gap, mostly an edge of absorption, by 0.7 eV on average, and was usually too wide."}, "notes": ["Whether the gap is direct is judged in the zone of the magnetic cell, which is twice as large as the crystal's primitive cell and folds its bands.", "Excitations within a partly filled d shell can absorb light far below this gap.", "The remaining notes are on the crystal's structure and ground state.", "r²SCAN+U can choose the wrong magnetic order, or give one to a crystal that really has none."], "values": {"band_gap_eV": 3.99, "gap_type": "direct", "least_direct_gap_eV": 3.99, "sizes_of_the_largest_moments_within_atomic_spheres_μB": {"Cr": 3.33}}, "structure": {"cell": {"a": 4.042, "b": 5.463, "c": 7.432}, "sites": [["Sr", "1a", 0, 0, 0], ["Ca", "2t", 0.5, 0.5, 0.2647], ["Cr", "1c", 0, 0, 0.5], ["F", "2o", 0.5, 0.2603, 0], ["F", "2p", 0.5, 0.2459, 0.5], ["F", "4u", 0, 0.2484, 0.2781]], "relaxed_in": "r²SCAN+U (U = 1 eV on Cr)", "starting_structure": "a calculated one from the Alexandria database"}, "ground_state": {"method": "r²SCAN+U", "program": "dft", "energy_above_hull_meV_per_atom": 79, "band_gap_eV": 1.93, "magnetic_order": "antiferromagnetic"}, "run_times": {"this_property": ["HSE06 single point with band energies (24 atoms, 3×3×3 k-mesh, bands at 4 k-points, spin-polarised): 39 s on 16 vCPUs (AMD EPYC)."]}}